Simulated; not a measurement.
{"formula": "BaCaVF7", "space_group": "P2_1/c", "property": "effective masses", "method": {"name": "r²SCAN+U without spin–orbit coupling or phonons, as the bare bands' conductivity masses, averaged over each edge's carriers at 300 K", "program": "The DFT code and BoltzTraP2 26.3.1"}, "notes": ["A carrier's mass is the harmonic mean over directions.", "The distance to the next band is the least at one k-point, among the states within 0.1 eV of the edge.", "A density-of-states mass is that of one band with both spins which would hold as many carriers.", "The moments are held in their order, which a real crystal may have lost at 300 K. Another order, even of nearly the same energy, can halve or double a heavy mass.", "Values are capped at 50 mₑ. A heavier mass is only rough, and the interpolation's noise can make it far too light.", "These masses can depend strongly on the U, and with the same U two codes differed by a quarter in one of our tests. Real carriers in such a crystal may hop as small polarons, which are left out.", "The remaining notes are on the crystal's structure and ground state.", "In our tests on five chlorides and bromides, the gap in r²SCAN with a U was up to 1.5 eV too narrow. We have tested no fluoride, whose gap may be several eV too narrow.", "r²SCAN+U can choose the wrong magnetic order, or give one to a crystal that really has none."], "caution": "Some of these results are doubtful; see the notes after them.", "values": {"electron_mass_mₑ": "over 50", "electron_masses_by_direction_mₑ": {"at 9° from c": "over 50", "at 9° from the normal to the bc plane": "over 50", "along b": "over 50"}, "electron_density_of_states_mass_mₑ": 20, "effective_density_of_conduction_states_at_300_K_per_cm3": 2.2e+21, "conduction_bottom_at": "Γ", "distance_to_the_next_conduction_band_of_its_spin_eV": 0.0, "distance_to_the_conduction_bottom_of_the_other_spin_eV": 1.24, "hole_mass_mₑ": "over 50", "hole_masses_by_direction_mₑ": {"along c": "over 50", "along b": "over 50", "along a": "over 50"}, "hole_density_of_states_mass_mₑ": 20, "effective_density_of_valence_states_at_300_K_per_cm3": 2.3e+21, "valence_top_at": "Γ", "distance_to_the_next_valence_band_of_its_spin_eV": 0.0, "distance_to_the_valence_top_of_the_other_spin_eV": 2.79}, "structure": {"cell": {"a": 5.571, "b": 10.867, "c": 9.439, "beta": 92.04}, "sites": [["Ba", "4e", 0.2296, 0.155, 0.4761], ["Ca", "4e", 0.2175, 0.5731, 0.3643], ["V", "4e", 0.3035, 0.6532, 0.7052], ["F", "4e", 0.0248, 0.7372, 0.7726], ["F", "4e", 0.1046, 0.5206, 0.1458], ["F", "4e", 0.151, -0.0101, 0.1086], ["F", "4e", 0.2218, 0.7355, 0.5278], ["F", "4e", 0.4118, 0.1084, 0.897], ["F", "4e", 0.4031, 0.5568, 0.8632], ["F", "4e", 0.4985, 0.7047, 0.2789]], "relaxed_in": "r²SCAN+U (U = 1 eV on V)", "starting_structure": "a calculated one from the Materials Project"}, "ground_state": {"method": "r²SCAN+U", "program": "dft", "energy_above_hull_meV_per_atom": 30, "magnetic_order": "ferromagnetic", "kind_of_order_is_decided_in_this_method": false}, "notes_on_the_results": {"notes": ["Electrons, whose edge lies at Γ: 120 mₑ at 9° from c, 200 at 9° from the normal to the bc plane and 340 along b, with a harmonic mean of 180. Their density-of-states mass, that of one band with both spins which would hold as many carriers as all their valleys do, is 19.6 mₑ. At the edge's own wavevector, the next band of its spin lies 0.02 eV higher. Among the states within 0.1 eV of the edge, that vertical distance falls to zero. The other spin's edge lies about 1.24 eV higher.", "Holes, whose edge lies at Γ: 77 mₑ along c, 130 along b and 380 along a, with a harmonic mean of 130. Their density-of-states mass, that of one band with both spins which would hold as many carriers as all their valleys do, is 20.2 mₑ. At the edge's own wavevector, the next band of its spin lies 0.04 eV lower. Among the states within 0.1 eV of the edge, that vertical distance falls to zero. The other spin's edge lies about 2.79 eV lower.", "The gap of these bands, 1.88 eV, is well under HSE06's, 3.70, but HSE06 can overstate the gaps of such compounds, so either may be the nearer.", "A check of the slopes at some points suggests that the interpolation makes the electrons about 8% too heavy.", "A check of the slopes at some points suggests that the interpolation makes the holes about 10% too heavy.", "The remaining notes are on the crystal's structure and ground state.", "The crystal's relaxation moved far from the starting structure.", "The magnetic order is undecided, since the lowest states are too close to rank with confidence."], "on_the_method": {"known_error": "We have no test on magnets or on bands as narrow as its electrons' and holes', whose masses depend strongly on the functional and the U, and whose real carriers often hop as small polarons."}}, "run_times": {"this_property": ["r²SCAN+U single point with band energies, 4 runs (40 atoms, 72 k-points, spin-polarised): from 56 s (bands at 38 k-points) to 5.5 min (bands at 320 k-points) on 16 vCPUs (AMD EPYC), summing to 11 min.", "BoltzTraP2, band interpolation and Boltzmann transport (40 atoms, 12 bands, 38 irreducible k-points): 4 s on 4 vCPUs (AMD EPYC).", "Together these used 2.8 vCPU-hours."]}}